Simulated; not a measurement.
{"formula": "TiCo4Ge6", "space_group": "I-42m", "property": "optical response and colour of a metal", "method": {"name": "r²SCAN", "program": "dft", "known_error": "In our tests on 21 metals, its reflectance near 633 nm missed the measured one by 4 percentage points in the median, but by 19 to 28 in copper, TiN and AuAl₂, and in an earlier test by 38 in VN."}, "notes": ["The spectrum is that of independent particles, without local fields or spin–orbit coupling. The free electrons' damping isn't calculated, but taken as 0.1 eV. The transitions between bands are smeared by 0.1 eV, and their lifetimes, which would smooth peaks and dips, are left out.", "A reflectance is a flat surface's at normal incidence, and the colour is that of its mirror reflection in daylight. They and ε are means over polarisations. The film is free-standing and has that mean ε, and the sunlight is AM1.5G. The sphere is far smaller than the wavelength, and a value for a range is a mean over photon energy.", "The lowest plasmon is taken as the first energy at which ε₁ rises through zero with an ε₂ under 2, or under 5 if that zero is sharp. The strongest peak of energy loss can lie far higher. Over 8 eV ε₁ often grazes zero, so the plasmon can be many eV wide, and another zero could have counted. Its energy hasn't been tested against measurement.", "The remaining notes are on the crystal's structure and ground state.", "r²SCAN puts the magnetic metals Cr, Fe and Co too low in energy beside many of their compounds, so one that has been made can seem unstable, most of all where that element is among its competing phases."], "values": {"unscreened_plasma_energy_of_free_electrons_eV": 2.7, "least_unscreened_plasma_energy_over_polarisations_eV": 2.29, "polarisation_of_plasmon_and_onset": "along c", "lowest_plasmon_eV": 18.82, "interband_onset_eV": null, "reflectance_percent": {"450 nm": 48, "550 nm": 47, "633 nm": 49, "650 nm": 49}, "permittivity_at_633_nm": {"ε1": 9.9, "ε2": 21}, "interband_ε2": {"0.5 eV": 57, "0.75 eV": 20, "1 eV": 16, "1.25 eV": 16, "1.5 eV": 17, "2 eV": 20, "3 eV": 18, "5 eV": 15}, "colour_CIELAB": {"L*": 74, "a*": 0, "b*": 0, "C*": 0}, "sunlight_absorbed_by_an_opaque_piece_percent": 51, "daylight_through_a_10_nm_film_percent": 23, "width_of_hyperbolic_range_eV": 0.0, "absorption_of_a_small_sphere_in_water_um2_per_um3": {"400 to 700 nm": 10, "700 to 1350 nm": 4.9}, "mean_interband_ε2_from_800_to_2500_nm": 21}, "structure": {"cell": {"a": 6.096, "c": 8.495}, "sites": [["Ti", "2a", 0, 0, 0], ["Co", "8i", 0.1877, 0.1877, 0.4271], ["Ge", "4c", 0, 0.5, 0], ["Ge", "8i", 0.1554, 0.1554, 0.7123]], "relaxed_in": "r²SCAN", "starting_structure": "a calculated one from the Alexandria database"}, "ground_state": {"method": "r²SCAN", "program": "dft", "energy_above_hull_meV_per_atom": 107, "magnetic_order": "none"}, "notes_on_the_results": {"notes": ["The free electrons' plasma energy is 2.70 eV (2.3 across c and 3.4 along c). The plasmon is given for light polarised along c, where the crystal conducts best. That polarisation's ε₁ first rises through zero at 1.27 eV, but with an ε₂ of 14 that is too damped to count as a plasmon. The lowest zero that is sharp, or has little loss, is the plasmon at 18.82 eV.", "Up to 8 eV, the mean ε₂ of the transitions between bands has local peaks of 21 at 1.9 eV and 17 at 4.1 eV. For light polarised along c, the ε₂ of the transitions between bands is already over 1 at 0.3 eV, the lowest energy that is looked at, so no onset is given. A clear window, in which it stays under 1 just above the plasmon, is looked for only where the plasmon lies under 5 eV.", "At 633 nm, depending on the polarisation, it reflects 52% across c and 42% along c, a contrast of 9 points by the unrounded values.", "The absorption of a small sphere of it in water has no strong, clear peak between 0.5 and 5 eV, but rises to 34 μm² per μm³ by 5 eV. The sphere's plasmon needs ε₁ near −3.5 and a small ε₂.", "From 0.72 eV to 1.26 eV, ε₁ is negative for one polarisation and positive for another, and that is the widest of several such stretches. But to count as hyperbolic it has to be larger in size than ε₂ in both, and no such range is 0.05 eV wide. Within that stretch it comes nearest at 0.86 eV, where ε is 9.2 + 15i across c and −16 + 27i along c."]}, "run_times": {"this_property": ["r²SCAN single point with independent-particle optics (11 atoms, 7×7×7 k-mesh, 157 bands, k·p interpolation between the k-points): 4.0 min on 4 vCPUs (Intel Xeon)."]}}